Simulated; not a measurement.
{"property": "core-level binding energies and their shifts (XPS)", "surface": "Si(100)-(2×1), with one Cl on each dimer atom", "species": "Hf(MeCp)2Me(OMe) (methoxo(methyl)bis(methylcyclopentadienyl)hafnium), after a reaction on the surface. It is split into C13H17ClHfO (with Cl from the slab, with no bond to the surface) and CH3 (bonded to the surface's Si). Within the adsorbate 1 Hf–C bond opened. Within the slab 1 Si–Cl bond opened.", "structure_from": "r²SCAN+rVV10 in our DFT code relaxed it, after a search with a learned potential. That search was for the whole adsorbate and met this product on the way, so other products may lie lower, and the barrier to it wasn't calculated. In that functional it lies at -1.88 eV from the clean slab and the free adsorbate.", "series": ["Core levels of the products of the adsorption of compounds of Hf on Si(100)-(2×1), with one Cl on each dimer atom, changing the ligands", "Core levels of the products of the adsorption of Hf(MeCp)2Me(OMe) on Si(100), changing how the surface is ended"], "slab": "The slab was cut from the bulk crystal, with 7 atomic layers and an H-capped back. The lowest 2 layers and their H are held. Its pattern was then repeated in a wider cell. Here its cell has 112 Si, 52 H, 16 Cl, Hf, 14 C and O in all, on 2.36 nm², which makes 0.42 of the added species per nm².", "definition": "A binding energy is the energy that takes one electron out of that atom's core shell, with the other electrons relaxed and the nuclei held, as in the main line of an X-ray photoelectron spectrum (XPS). It counts from the clean face's vacuum level, with the substrate's own lines held where they are on the clean face, as spectra are aligned in practice. A measured spectrum counts from the sample's Fermi level, and so lies several eV lower, so it's the distances between the lines here, the substrate's included, that compare with one. A shift is this line less the other, so that a positive one is a higher binding energy. Its initial-state part is the change in the depth of the shell's Kohn–Sham level without a hole, and its final-state part is the rest, which is negative where the hole is better screened. Satellites, multiplets and vibrations are left out.", "method": "Plane-wave PAW DFT in VASP 6.6.1, in r²SCAN, HSE06 and PBEsol, all on that one structure, with a cutoff of 450 eV, real-space projectors, Gaussian smearing of 0.05 eV, a shifted 2×2 mesh, and the Coulomb kernel cut off across the vacuum. The PAW files are Si_GW, H, Cl_GW, Hf_sv_GW, C and O. Each energy is the difference of two self-consistent total energies, with and without the hole (ΔSCF). The hole is spherical and has no spin, and the rest of the core is frozen. The runs have no spin. The electron leaves the slab. Our own classical correction turns the thin slab, with a hole in every cell, into a thick solid with one hole. It treats the hole as a charge in a layered dielectric (after Komsa and Pasquarello, Phys. Rev. Lett. 110, 095505, 2013), whose permittivity is the slab's own answer to a field in r²SCAN. With a hole the bands' fillings are held, with few or no empty bands, so VASP's warnings of too few bands and of their order are expected. The energy is minimised until a step gains under 3 meV, or for at most 16 steps (twice, if those still gain over 30), in PBEsol from the ground state's orbitals, and then in each other functional from the last one's. That aims at the state which grows out of the ground state, though where the hole pulls an empty level down, electrons can drift into it. HSE06 took one point of that mesh, plus r²SCAN's change from there to the whole mesh. Charges are Bader's, from critic2, and count the hole's own. They're only a rough guide to a shift, since a hole makes its atom's basin swell, and the border between two atoms of one element moves easily. So a species' gain of Bader electrons overstates what the hole draws from the slab, most of all where its atom is bonded to the surface. A bond here is a distance within about 0.4 Å of the sum of two covalent radii.", "scale": "The calculation gives only differences, so each functional is made to match one measured line of each element, which no shift depends on: Hf 4f7/2 at 14.2 eV from the Fermi level in hafnium (as given by the X-Ray Data Booklet), with HSE06 made to match r²SCAN on HfCl4 gas instead; C 1s at 290.84 eV in CH4 gas (as given by Wang and Chong, 2025); O 1s at 539.9 eV in H2O gas (as given by Ozaki et al., 2016); Si 2p3/2 at 107.1 eV in SiH4 gas (our estimate from the 107.3 eV that Ozaki et al., 2016 give for Si 2p, which we take for the doublet's centre); Cl 2p3/2 at 207.39 eV in HCl gas (as given by Beach, 1985). ", "known_errors": "Our lab check was on bare and ended faces of Si, Ge, diamond and SiC, small organic molecules on Si and Ge, and bare III–V faces. r²SCAN missed 31 measured shifts between two lines of one element in one sample by 0.12 eV on average, or 25% of their mean size (HSE06 by 0.12 eV and PBEsol by 0.14 eV), and by 0.6 at most, and had the right sign in 24 of the 25 of 0.2 eV or more. It missed 6 distances between lines of unlike elements by 0.17 eV on average, or 0.06% (HSE06 by 0.16 eV and PBEsol by 0.24 eV), and by 0.3 at most. In a change of those from one species or surface to another it missed by 0.23 eV, or 25% of the changes' mean size. That met our own marks. It had no case like this one, with such a species on this sort of substrate, so these values' errors may be larger. A transition metal's own line in a compound is less sure: r²SCAN missed 6 measured shifts of Ti, Cr, Fe and Co between gases by 0.45 eV on average, or 18% (HSE06 by 0.30 eV). The scale of Hf is set in a metallic crystal, and carries over to other materials less well. On such scales r²SCAN's binding energies of gases were off from measurements by -0.1 to +0.1 eV for Sn, -1.2 to -0.3 eV for Ti, -1.1 to -0.3 eV for Cr, +0.3 to +0.4 eV for Fe and +0.2 to +0.9 eV for Co (at most 0.3%), and no other element was tested. A distance between such a line and another element's has that error too, and shifts between like compounds should be surer. On the molecules by which we chose the PAW files, r²SCAN's shifts differed on average from those of all-electron PySCF, whose whole core relaxes, by 0.04 eV for Hf (2%; 3 molecules; 0.25 eV in the final-state part alone), 0.05 eV for C (1%; 10 molecules; 0.03 eV in the final-state part alone), 0.03 eV for O (2%; 8 molecules; 0.05 eV in the final-state part alone), 0.18 eV for Si (7%; 6 molecules; 0.11 eV in the final-state part alone) and 0.09 eV for Cl (3%; 7 molecules; 0.03 eV in the final-state part alone). In tests on a few insulators and semiconductors, a line moved by 0.03 eV on average and 0.16 at most with the holes twice as far apart, at the same coverage (21 holes, in PBEsol); by 0.03 eV on average and 0.10 at most with a thicker slab (9 holes, in PBEsol); by 0.01 eV on average and 0.08 at most with a finer k-mesh (15 holes, in PBEsol); by 0.03 eV on average and 0.13 at most with a cutoff of 600 eV and exact projectors (9 holes, in r²SCAN). No shift of a surface species from a free molecule was checked against measurements, and such a one also has the error of the face's vacuum level. The lines are for this coverage, and include the field of the species in the other cells. In three PBEsol tests outside metals, a quarter of the coverage moved a line by 0.14 to 0.37 eV, or 14 to 27% of the species' change to the vacuum level. A line also depends on its structure: bonds 0.02 Å shorter moved one molecule's Hf 4f by 0.22 eV.", "substrate": {"about": "Its own lines are of a hole on one atom near the clean slab's middle, which is only 6 Å under its outermost atoms, moved by their initial-state shifts to the mean of that element's atoms there.", "binding_energy_eV": {"Si 2p3/2": {"r²SCAN": 104.93, "HSE06": 105.07, "PBEsol": 105.01}}, "standard_deviation_of_those_atoms'_levels_in_r²SCAN_eV": {"Si": 0.14}, "electronic_permittivity_in_the_slab's_middle_in_r²SCAN": 11.4, "change_of_the_vacuum_level_from_the_clean_face's_in_r²SCAN_eV": -0.34}, "lines": [{"line": "Hf 4f7/2", "atom": "Hf1", "which_is": "Hf in C13H17HfO, bonded to O and 10 C, and to Cl of the surface", "atoms_like_it_with_itself": 1, "bond_lengths_ang": {"O": [1.94], "C": "2.47 to 2.58", "surface Cl": [2.43]}, "height_over_the_clean_face's_outermost_heavy_atom_ang": 4.1, "binding_energy_eV": {"r²SCAN": 21.0, "HSE06": 20.89, "PBEsol": 20.73}, "shifts": [{"from": "free Hf(MeCp)2Me(OMe)'s Hf bonded to O and 11 C", "eV": {"r²SCAN": 0.17, "HSE06": 0.2, "PBEsol": 0.11}, "initial-state_part_in_r²SCAN_eV": 1.02, "final-state_part_in_r²SCAN_eV": -0.85}], "in_r²SCAN": {"bader_charge_without_and_with_the_hole_e": [2.25, 2.18], "species'_gain_of_bader_electrons_with_the_hole": 0.2, "correction_for_the_hole's_images_already_included_eV": 2.07}}, {"line": "C 1s", "atom": "C2", "which_is": "C in CH3, bonded to 3 H, and to Si of the surface", "atoms_like_it_with_itself": 1, "bond_lengths_ang": {"H": [1.09, 1.09, 1.09], "surface Si": [1.87]}, "height_over_the_clean_face's_outermost_heavy_atom_ang": -0.1, "binding_energy_eV": {"r²SCAN": 288.97, "HSE06": 289.02, "PBEsol": 288.96}, "shifts": [{"from": "free Hf(MeCp)2Me(OMe)'s C bonded to 3 H and Hf", "eV": {"r²SCAN": 0.79, "HSE06": 0.8, "PBEsol": 0.65}, "initial-state_part_in_r²SCAN_eV": 2.19, "final-state_part_in_r²SCAN_eV": -1.4}], "in_r²SCAN": {"bader_charge_without_and_with_the_hole_e": [-0.85, -1.44], "species'_gain_of_bader_electrons_with_the_hole": 0.29, "correction_for_the_hole's_images_already_included_eV": 1.59}}, {"line": "O 1s", "atom": "O3", "which_is": "O in C13H17HfO, bonded to C and Hf", "atoms_like_it_with_itself": 1, "bond_lengths_ang": {"C": [1.4], "Hf": [1.94]}, "height_over_the_clean_face's_outermost_heavy_atom_ang": 5.6, "binding_energy_eV": {"r²SCAN": 536.01, "HSE06": 535.93, "PBEsol": 536.16}, "shifts": [{"from": "free Hf(MeCp)2Me(OMe)'s O bonded to C and Hf", "eV": {"r²SCAN": -0.43, "HSE06": -0.42, "PBEsol": -0.45}, "initial-state_part_in_r²SCAN_eV": 0.36, "final-state_part_in_r²SCAN_eV": -0.79}], "in_r²SCAN": {"bader_charge_without_and_with_the_hole_e": [-1.19, -0.7], "species'_gain_of_bader_electrons_with_the_hole": 0.11, "correction_for_the_hole's_images_already_included_eV": 2.15}}, {"line": "C 1s", "atom": "C4", "which_is": "C in C13H17HfO, bonded to H, 2 C and Hf", "atoms_like_it_with_itself": 8, "bond_lengths_ang": {"H": [1.08], "C": [1.41, 1.43], "Hf": [2.54]}, "height_over_the_clean_face's_outermost_heavy_atom_ang": 2.6, "binding_energy_eV": {"r²SCAN": 289.35, "HSE06": 289.43, "PBEsol": 289.42}, "shifts": [{"from": "free Hf(MeCp)2Me(OMe)'s C bonded to H, 2 C and Hf (the mean of 8 such atoms, at 289.80 eV in r²SCAN, which lie from 289.61 to 289.94)", "eV": {"r²SCAN": -0.45, "HSE06": -0.45, "PBEsol": -0.48}, "initial-state_part_in_r²SCAN_eV": 0.51, "final-state_part_in_r²SCAN_eV": -0.96}], "in_r²SCAN": {"bader_charge_without_and_with_the_hole_e": [-0.15, -1.29], "species'_gain_of_bader_electrons_with_the_hole": 0.1, "range_of_the_like_atoms'_initial-state_shifts_from_this_one_eV": [-0.16, 0.1], "correction_for_the_hole's_images_already_included_eV": 2.01}}, {"line": "C 1s", "atom": "C5", "which_is": "C in C13H17HfO, bonded to 3 C and Hf", "atoms_like_it_with_itself": 2, "bond_lengths_ang": {"C": [1.42, 1.42, 1.49], "Hf": [2.53]}, "height_over_the_clean_face's_outermost_heavy_atom_ang": 4.4, "binding_energy_eV": {"r²SCAN": 289.49, "HSE06": 289.58, "PBEsol": 289.6}, "shifts": [{"from": "free Hf(MeCp)2Me(OMe)'s C bonded to 3 C and Hf", "eV": {"r²SCAN": -0.51, "HSE06": -0.51, "PBEsol": -0.52}, "initial-state_part_in_r²SCAN_eV": 0.32, "final-state_part_in_r²SCAN_eV": -0.83}], "in_r²SCAN": {"bader_charge_without_and_with_the_hole_e": [-0.07, -1.26], "species'_gain_of_bader_electrons_with_the_hole": 0.09, "range_of_the_like_atoms'_initial-state_shifts_from_this_one_eV": [0.0, 0.2], "correction_for_the_hole's_images_already_included_eV": 2.08}}, {"line": "C 1s", "atom": "C6", "which_is": "C in C13H17HfO, bonded to 3 H and O", "atoms_like_it_with_itself": 1, "bond_lengths_ang": {"H": [1.09, 1.1, 1.1], "O": [1.4]}, "height_over_the_clean_face's_outermost_heavy_atom_ang": 6.2, "binding_energy_eV": {"r²SCAN": 291.25, "HSE06": 291.24, "PBEsol": 291.22}, "shifts": [{"from": "free Hf(MeCp)2Me(OMe)'s C bonded to 3 H and O", "eV": {"r²SCAN": -0.48, "HSE06": -0.47, "PBEsol": -0.49}, "initial-state_part_in_r²SCAN_eV": 0.23, "final-state_part_in_r²SCAN_eV": -0.71}], "in_r²SCAN": {"bader_charge_without_and_with_the_hole_e": [0.62, -0.53], "species'_gain_of_bader_electrons_with_the_hole": 0.08, "correction_for_the_hole's_images_already_included_eV": 2.22}}, {"line": "C 1s", "atom": "C7", "which_is": "C in C13H17HfO, bonded to 3 H and C", "atoms_like_it_with_itself": 2, "bond_lengths_ang": {"H": [1.09, 1.09, 1.09], "C": [1.49]}, "height_over_the_clean_face's_outermost_heavy_atom_ang": 4.7, "binding_energy_eV": {"r²SCAN": 289.9, "HSE06": 289.91, "PBEsol": 289.88}, "shifts": [{"from": "free Hf(MeCp)2Me(OMe)'s C bonded to 3 H and C", "eV": {"r²SCAN": -0.6, "HSE06": -0.59, "PBEsol": -0.61}, "initial-state_part_in_r²SCAN_eV": 0.14, "final-state_part_in_r²SCAN_eV": -0.74}], "in_r²SCAN": {"bader_charge_without_and_with_the_hole_e": [0.13, -1.1], "species'_gain_of_bader_electrons_with_the_hole": 0.06, "range_of_the_like_atoms'_initial-state_shifts_from_this_one_eV": [0.0, 0.18], "correction_for_the_hole's_images_already_included_eV": 2.12}}, {"line": "Si 2p3/2", "atom": "Si8", "which_is": "surface Si bonded to 3 Si, and to C of the species", "atoms_like_it_with_itself": 1, "bond_lengths_ang": {"Si": [2.36, 2.36, 2.41], "species C": [1.87]}, "height_over_the_clean_face's_outermost_heavy_atom_ang": -1.9, "binding_energy_eV": {"r²SCAN": 105.01, "HSE06": 105.14, "PBEsol": 105.08}, "shifts": [{"from": "the substrate's own line", "eV": {"r²SCAN": 0.09, "HSE06": 0.07, "PBEsol": 0.07}, "initial-state_part_in_r²SCAN_eV": -0.16, "final-state_part_in_r²SCAN_eV": 0.25}], "in_r²SCAN": {"bader_charge_without_and_with_the_hole_e": [0.91, -0.64], "correction_for_the_hole's_images_already_included_eV": 1.44}}, {"line": "Cl 2p3/2", "atom": "Cl9", "which_is": "surface Cl bonded to Hf of the species", "atoms_like_it_with_itself": 1, "bond_lengths_ang": {"species Hf": [2.43]}, "height_over_the_clean_face's_outermost_heavy_atom_ang": 2.5, "binding_energy_eV": {"r²SCAN": 203.15, "HSE06": 203.13, "PBEsol": 203.23}, "in_r²SCAN": {"bader_charge_without_and_with_the_hole_e": [-0.68, 0.04], "correction_for_the_hole's_images_already_included_eV": 1.96}}], "agreement_of_the_functionals": {"shifts_whose_sign_they_agree_on": 7, "shifts_whose_sign_they_disagree_on": 0, "other_shifts_within_0.1_eV_of_zero_in_one_or_more": 1, "their_mean_span": "0.05 eV, or 10% of the shifts' mean size"}, "clean_face's_top_atoms'_binding_energies_in_r²SCAN_eV": ["Cl bonded to Si, 0.0 Å deep: 204.56", "Si bonded to Cl and 3 Si, 1.9 Å deep: 105.80", "Si bonded to 4 Si, 3.2 Å deep: 104.85"], "structure": {"about": "In Å, with z along the outward normal. The atoms with lines are numbered, and the rest of the species and the slab's nearest atoms follow.", "cell_ang": [[15.375, 0.0, 0.0], [0.0, 15.375, 0.0], [0.0, 0.0, 28.0]], "atoms": ["Hf1 0.00 0.00 0.00", "C2 0.00 -3.32 -4.14", "O3 -0.82 -0.78 1.58", "C4 1.82 -1.05 -1.42", "C5 -1.79 1.75 0.30", "C6 -1.07 -2.04 2.12", "C7 -3.17 1.32 0.68", "Si8 0.01 -3.89 -5.92", "Cl9 -1.45 -1.22 -1.53", "C -0.74 2.08 1.19", "C -1.30 1.92 -1.02", "C 0.05 2.34 -0.95", "C 0.40 2.43 0.42", "H -0.78 2.01 2.26", "H -3.61 0.69 -0.10", "H -3.82 2.18 0.82", "H -3.15 0.75 1.61", "H -1.85 1.73 -1.92", "H 0.69 2.55 -1.79", "H 1.36 2.73 0.81", "C 1.96 -1.37 0.82", "C 1.59 -2.00 -0.38", "C 1.11 -3.40 -0.54", "C 2.35 0.13 -0.86", "C 2.41 -0.05 0.54", "H 1.89 -1.81 1.81", "H 1.85 -4.00 -1.07", "H 0.18 -3.44 -1.12", "H 0.93 -3.87 0.42", "H 1.63 -1.22 -2.47", "H 2.63 1.02 -1.40", "H 2.78 0.66 1.26", "H 0.92 -3.63 -3.64", "H -0.85 -3.75 -3.61", "H -0.09 -2.23 -4.07", "H -1.61 -2.67 1.40", "H -1.69 -1.94 3.02", "H -0.15 -2.56 2.40", "Si -1.88 -3.30 -7.20", "Si 1.91 -3.29 -7.19", "Si 0.02 -6.30 -6.00", "Cl 0.02 0.64 -4.10", "Cl 3.85 0.63 -4.07", "Cl 3.83 -3.19 -4.05", "Cl -3.79 -3.19 -4.06", "Cl 0.01 4.45 -4.05", "Cl -3.79 0.64 -4.06", "Cl 0.02 -7.04 -4.06", "Si -1.91 -5.11 -8.69", "Si 1.94 -5.11 -8.68"]}, "run_times": ["the ground state of a slab in VASP, in PBEsol and then r²SCAN, with its answer to a field (196 atoms): 2,005 s on 32 vCPUs (AMD EPYC).", "the ground state of a slab in VASP, in PBEsol and then r²SCAN and then HSE06 (196 atoms): 3,609 s on 32 vCPUs (AMD EPYC).", "a core hole of a slab in VASP, in PBEsol and then r²SCAN, 9 runs (196 atoms): 702 to 1,150 s each on 32 vCPUs (AMD EPYC, Intel Xeon).", "a core hole of a slab in VASP, in PBEsol and then r²SCAN and then HSE06, 9 runs (196 atoms): 2,339 to 4,061 s each on 32 vCPUs (AMD EPYC, Intel Xeon)."]}